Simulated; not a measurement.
{"formula": "HfSiS", "space_group": "P4/nmm", "property": "orbital make-up of the electronic states", "method": {"name": "r²SCAN, with Löwdin's projections of the states", "program": "our DFT code", "known_error": "In our tests on 61 crystals, our DFT code and VASP agreed within 0.05 eV on a centre and 1 point on a share nine times in ten, but another choice of orbitals often changes a share by 10 to 60% of itself, and typically moves a centre by 0.1 eV, or by 0.3 for an early metal's d and 0.7 for a metal's p."}, "notes": ["Our DFT code projects the states on free atoms' orbitals, made orthogonal by Löwdin's method, and our own script averages over energy, so counts and shares are approximate.", "A shell's centre is the mean energy of the middle 80% of its filled states, over all its element's atoms, and its marks are the means around their 10% and 90% points. Its count includes its share of the bonds, so a formally empty shell has one too.", "Energies are from the Fermi level, and states are counted down to −17 eV. A shell may have gaps between its marks, so its centre is a mean and needn't be a level. Weight in a distant band can pull a mark far out, and the centre too.", "Densities of states are of both spins, and are converged to about 5%, except beside narrow peaks and in dips. Those at the Fermi level are averaged over about 0.1 eV, so beside a steep edge they take in its tail.", "The rest of the states lies in shells that aren't named, such as most elements' outer s, or in no orbital, as between the atoms. Most metals' empty p shells aren't projected on, so their neighbours' counts and shares take in part of that weight.", "These states are calculated without spin–orbit coupling, which would split Hf 5d."], "structure": {"origin_choice": 2, "cell": {"a": 3.524, "c": 8.035}, "sites": [["Hf", "2c", 0.25, 0.25, 0.2673], ["Si", "2a", 0.75, 0.25, 0], ["S", "2c", 0.25, 0.25, 0.6214]], "relaxed_in": "r²SCAN", "starting_structure": "a measured one from the Crystallography Open Database"}, "values": {"filled_shells": {"Hf 5d": {"electrons_per_atom": 3.0, "centre_eV": null, "lower_mark_eV": null, "upper_mark_eV": -1.4}, "Si 3p": {"electrons_per_atom": 2.9, "centre_eV": -4.38, "lower_mark_eV": null, "upper_mark_eV": -1.7}, "S 3p": {"electrons_per_atom": 4.6, "centre_eV": -4.98, "lower_mark_eV": -7.1, "upper_mark_eV": -2.7}}, "states_at_the_fermi_level_per_eV_per_atom": 0.12, "mean_states_per_eV_per_atom_in_ranges_from_the_fermi_level": {"−1.5 to 0 eV": 0.13, "−0.3 to 0 eV": 0.094, "0 to 0.3 eV": 0.15, "0 to 1.5 eV": 0.34}, "shares_at_the_fermi_level_percent": {"Hf 5d": 64, "Si 3p": 15, "S 3p": 9, "the rest": 11}, "states_at_the_fermi_level_per_eV_per_atom_of_its_element": {"Hf 5d": 0.22, "Si 3p": 0.054, "S 3p": 0.032}}, "ground_state": {"method": "r²SCAN", "program": "our DFT code", "energy_above_hull_meV_per_atom": 0, "magnetic_order": "none"}, "notes_on_the_results": {"notes": ["Part of Hf 5d lies far down, among the s bands, which pull its lower mark down to −10.6 eV, and can pull its centre too, which comes out at −4.26 eV, so neither is given as a value.", "Part of Si 3p lies far down, among the s bands, which pull its lower mark down to −9.6 eV, so that isn't given as a value.", "Within 1.5 eV of the Fermi level the density of states, per eV and atom and averaged over about 0.1 eV, is highest (0.67) at +1.40 eV. Within 1.5 eV of the Fermi level it is lowest (0.059) at −0.05 eV."]}, "run_times": {"this_property": ["Our DFT code, r²SCAN single point with density of states (6 atoms, 500 k-points, 2,888-point k-mesh for the density of states): 27 s on 4 vCPUs (Intel Xeon)."]}}